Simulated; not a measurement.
{"formula": "CuNbF6", "space_group": "Fm-3m", "property": "surface energy and band edges", "of": {"face": "(1 1 0)", "termination": "2 F, with CuNbF2 at 1.36 Å beneath it as cut"}, "method": {"name": "r²SCAN on a slab, with HSE06 for the band edges that are marked so", "program": "dft", "known_error": "In our tests on ten faces, ionisation energies were on average 0.4 eV off in HSE06 and 0.8 in r²SCAN, and up to 1.1 and 1.7 too low (MgO), and seven faces' affinities 0.3 and 0.4 eV off on average, and up to 0.9 and 1.2; the surface energy is untested."}, "notes": ["The cut parts a slightly buckled plane of atoms, and a face that ends in the whole plane can have very different values.", "The cut breaks 8.6 Cu–F (2.15 Å) bonds per nm², for the two new faces together.", "The slab is bare and stoichiometric. A learned potential (PET-OMat) chose its cut and starting positions, from which r²SCAN relaxed it, with its middle held. A reconstruction may have been missed.", "The remaining notes are on the crystal's structure and ground state.", "r²SCAN puts Cu's and Ag's filled d levels too high, so such a compound's gap is typically 1 to 2 eV too narrow, and can close."], "structure": {"cell": {"a": 8.13}, "sites": [["Cu", "4a", 0, 0, 0], ["Nb", "4b", 0.5, 0.5, 0.5], ["F", "24e", 0.2643, 0, 0]], "relaxed_in": "r²SCAN", "starting_structure": "a calculated one from the Open Quantum Materials Database", "slab": {"atoms": 48, "thickness_A": 17.2, "surface_cell": {"a": 5.75, "b": 8.13, "gamma": 90.0}}}, "values": {"surface_energy_J_per_m2": 0.21, "ionisation_energy_eV": 5.11, "electron_affinity_eV": 4.41, "ionisation_energy_hse06_eV": 6.18, "electron_affinity_hse06_eV": 4.23, "gap_at_face_eV": 0.7, "tensile_surface_stress_averaged_over_directions_N_per_m": 0.7, "outer_atoms_move_out_from_slab_middle_A": {"F": -0.02}}, "ground_state": {"method": "r²SCAN", "program": "dft", "energy_above_hull_meV_per_atom": 46, "magnetic_order": "none"}, "run_times": {"this_property": ["The learned potential PET-OMat, first guess at the structure, which DFT may not use (8 atoms): 10 s on 4 vCPUs (AMD EPYC).", "The learned potential PET-OMat, screening and relaxations of candidate slabs, 3 runs (at most 128 atoms): from 2.8 min (1 face) to 8.0 min (7 faces) on 16 vCPUs (AMD EPYC), summing to 14 min.", "r²SCAN relaxation in a fixed cell, 6 runs (cell with vacuum): from 10 s (24 atoms, 16 k-points, 4 steps) to 62 s (80 atoms, 12 k-points, 7 steps) on 16 vCPUs (AMD EPYC), summing to 2.8 min.", "r²SCAN single point, 6 runs: from 10 s (8 atoms, 225 k-points) to 27 s (16 atoms, 120 k-points) on 4 vCPUs (AMD EPYC), summing to 98 s.", "r²SCAN single point, 6 runs (cell with vacuum): from 12 s (48 atoms, 15 k-points) to 37 s (80 atoms, 15 k-points) on 16 vCPUs (AMD EPYC), summing to 2.0 min.", "r²SCAN single point with band energies, 3 runs (cell with vacuum): from 26 s (40 atoms, 25 k-points, bands at 17 k-points) to 97 s (48 atoms, 20 k-points, bands at 22 k-points) on 16 vCPUs (AMD EPYC), summing to 3.1 min.", "r²SCAN single point with band energies (8 atoms, 5×5×5 k-mesh, bands at 1 k-point): 4 s on 4 vCPUs (AMD EPYC).", "HSE06 single point with band energies (8 atoms, 5×5×5 k-mesh, bands at 1 k-point): 10 s on 16 vCPUs (AMD EPYC).", "HSE06 single point, 3 runs (cell with vacuum): from 24 s (24 atoms, 9 k-points) to 74 s (48 atoms, 6 k-points) on 16 vCPUs (AMD EPYC), summing to 2.1 min.", "Together these used 6.7 vCPU-hours.", "These runs were for 3 cuts of its faces together."]}}